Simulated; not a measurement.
{"formula": "VPd5Au2", "space_group": "Pbam", "property": "orbital make-up of the electronic states", "method": {"name": "r²SCAN, with Löwdin's projections of the states", "program": "our DFT code", "known_error": "In our tests on 61 crystals, our DFT code and VASP agreed within 0.05 eV on a centre and 1 point on a share nine times in ten, but another choice of orbitals often changes a share by 10 to 60% of itself, and typically moves a centre by 0.1 eV, or by 0.3 for an early metal's d and 0.7 for a metal's p."}, "notes": ["Our DFT code projects the states on free atoms' orbitals, made orthogonal by Löwdin's method, and our own script averages over energy, so counts and shares are approximate.", "A shell's centre is the mean energy of the middle 80% of its filled states, over all its element's atoms, and its marks are the means around their 10% and 90% points. Its count includes its share of the bonds, so a formally empty shell has one too.", "Energies are from the Fermi level, and states are counted down to −12 eV, or −17 for V 3d. A shell may have gaps between its marks, so its centre is a mean and needn't be a level. Weight in a distant band can pull a mark far out, and the centre too.", "Densities of states are of both spins, and are converged to about 5%, except beside narrow peaks and in dips. Those at the Fermi level are averaged over about 0.1 eV, so beside a steep edge they take in its tail.", "The rest of the states lies in shells that aren't named, such as most elements' outer s, or in no orbital, as between the atoms. Most metals' empty p shells aren't projected on, so their neighbours' counts and shares take in part of that weight.", "These states are calculated without spin–orbit coupling, which would split Au 5d.", "The remaining notes are on the crystal's structure and ground state.", "r²SCAN can give a metal moments that are too large, or that the real one lacks, and can choose the wrong order."], "caution": "The crystal's structure or ground state is in some doubt; see the notes after the results.", "values": {"filled_shells": {"V 3d": {"electrons_per_atom": 3.6, "centre_eV": -1.8, "lower_mark_eV": -4.8, "upper_mark_eV": -0.2}, "Pd 4d": {"electrons_per_atom": 9.4, "centre_eV": -2.53, "lower_mark_eV": -5.0, "upper_mark_eV": -0.7}, "Au 5d": {"electrons_per_atom": 9.7, "centre_eV": -4.5, "lower_mark_eV": -5.7, "upper_mark_eV": -1.7}}, "states_at_the_fermi_level_per_eV_per_atom": 0.52, "mean_states_per_eV_per_atom_in_ranges_from_the_fermi_level": {"−1.5 to 0 eV": 1.4, "−0.3 to 0 eV": 0.88, "0 to 0.3 eV": 0.43, "0 to 1.5 eV": 0.52}, "shares_at_the_fermi_level_percent": {"Pd 4d": 48, "V 3d": 30, "Au 5d": 5, "the rest": 17}, "states_at_the_fermi_level_per_eV_per_atom_of_its_element": {"V 3d": 1.23, "Pd 4d": 0.4, "Au 5d": 0.11}}, "structure": {"cell": {"a": 5.576, "b": 11.126, "c": 3.979}, "sites": [["V", "2a", 0, 0, 0], ["Pd", "2c", 0, 0.5, 0], ["Pd", "4g", 0.0084, 0.2439, 0], ["Pd", "4h", 0.2379, 0.8798, 0.5], ["Au", "4h", 0.2408, 0.6261, 0.5]], "relaxed_in": "r²SCAN", "starting_structure": "a calculated one from the Alexandria database"}, "ground_state": {"method": "r²SCAN", "program": "our DFT code", "energy_above_hull_meV_per_atom": 7, "magnetic_order": "ferromagnetic"}, "notes_on_the_results": {"notes": ["Within 1.5 eV of the Fermi level the density of states, per eV and atom and averaged over about 0.1 eV, is highest (1.77) at −0.75 eV. Within 1.5 eV of the Fermi level it is lowest (0.39) at +1.25 eV.", "The remaining notes are on the crystal's structure and ground state.", "Another structure of this formula, one built by analogy with a form of NbPd₅Au₂, in space group I4/mmm, lies 7 meV per atom below the crystal."]}, "run_times": {"this_property": ["Our DFT code, r²SCAN single point with density of states (16 atoms, 252 k-points, 1,224-point k-mesh for the density of states, spin-polarised): 4.4 min on 16 vCPUs (Intel Xeon)."]}}